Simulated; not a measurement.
{"formula": "Pt6TlSn", "space_group": "P4/mmm", "property": "plasma frequency and Fermi velocity", "method": {"name": "r²SCAN", "program": "The DFT code and BoltzTraP2 26.3.1", "known_error": "In our tests on 28 metals, its plasma frequencies missed the measured ones by 13% in the median and were mostly too high, most of all in the magnets Fe and FeSn, at 1.7 and 2.6 times the measured."}, "notes": ["BoltzTraP2 interpolated the bands from 160 irreducible k-points. The sums over the Fermi surface are at 300 K, without spin–orbit coupling. The plasma frequency is Drude's, unscreened. All electrons are taken to have one mean free path λ, which isn't calculated. Correlations that make electrons heavier are left out."], "values": {"plasma_frequency_eV": 2.64, "rms_fermi_velocity_1e5_m_per_s": 2.88, "resistivity_times_mean_free_path_1e-16_ohm_m2": 21.8, "lowest_plasma_frequency_eV": 2.63, "highest_plasma_frequency_eV": 2.64, "resistivity_times_mean_free_path_along_best_axis_1e-16_ohm_m2": 21.7, "resistivity_times_mean_free_path_along_worst_axis_1e-16_ohm_m2": 22.2}, "structure": {"cell": {"a": 4.045, "c": 8.078}, "sites": [["Pt", "1a", 0, 0, 0], ["Pt", "1b", 0, 0, 0.5], ["Pt", "4i", 0, 0.5, 0.2565], ["Tl", "1c", 0.5, 0.5, 0], ["Sn", "1d", 0.5, 0.5, 0.5]], "relaxed_in": "r²SCAN", "starting_structure": "a calculated one from the Alexandria database"}, "ground_state": {"method": "r²SCAN", "program": "dft", "energy_above_hull_meV_per_atom": 7, "magnetic_order": "none"}, "notes_on_the_results": {"notes": ["The plasma frequency is 2.64 eV in the ab plane and 2.63 along c, with a root mean square of 2.64. On their own k-mesh, these sums have 0.53 states per eV and atom at the Fermi level.", "The resistivity times λ is 21.7 × 10⁻¹⁶ Ω m² in the ab plane and 22.2 along c, with a harmonic mean of 21.8."]}, "run_times": {"this_property": ["r²SCAN single point with band energies, 2 runs (8 atoms, 384 k-points): 7 s (bands at 65 k-points) and 31 s (bands at 160 k-points) on 4 vCPUs.", "r²SCAN single point with band energies (8 atoms, 384 k-points, bands at 320 k-points): 23 s on 16 vCPUs (Intel Xeon).", "BoltzTraP2, band interpolation and Boltzmann transport, 2 runs (8 atoms, 8 bands): 3 s (160 irreducible k-points) and 5 s (65 irreducible k-points) on 4 vCPUs (AMD EPYC).", "Together these used 9.2 vCPU-minutes."]}}